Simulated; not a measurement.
{"what": "The passage of one HCl molecule from the gas through graphene with a six-atom hole (one ring) whose 6 rim atoms are replaced by N.", "series": ["Gases through graphene with a six-atom hole (one ring) whose 6 rim atoms are replaced by N (the gas changes)", "HCl through openings in graphene (the opening changes)"], "method": "Plane-wave PAW DFT in VASP 6.6.1, with Gaussian smearing of 0.05 eV, and a correction of the energy for the cell's dipole. Structures, and every value that names no other method, are from r²SCAN+rVV10 on a shifted 2×2 k-mesh, at its own lattice constant. Structures, paths and vibrations are on quicker settings (450 eV, coarser grids and softer datasets), and the values under energies are single points at 500 eV. At each minimum and top the next lower total moment was tried too. So was the next higher, if the free guest and the empty sheet have that much, if moments were opposed, or if the gap for turning a spin was under 1.2 eV. Where a low-lying state had two or more unpaired electrons on separate atoms, one start with those opposed was tried as well. The values of HSE06+D3(BJ), rev-vdW-DF2, RPBE+D3(0) are single points at those structures, from r²SCAN+rVV10's lowest spin state and any of another total within 0.4 eV, and not their own minima or saddles. D3 is added by the library dftd3, with no three-body term. Each value under energies includes the change that r²SCAN+rVV10 gave on a shifted 4×4 k-mesh. The periodic cell is neutral, with one guest, and the sheet free-standing, with no substrate or field. Spin is collinear, with no spin–orbit coupling. Energies are static, with no zero-point or thermal terms, except where they say so.", "search": "The learned potential PET-MAD-S 1.6 proposed the structures. It relaxed the gas from 36 random places and turns within the sheet, each at a fixed height and within 3.0 Å of the defect's middle, and from ten above it. From 1 of the lowest of those in which the gas and the sheet stayed whole, it pulled the gas out to both sides, which gave 1 whole way through. r²SCAN+rVV10 followed the lowest from end to end, by our own optimiser: each image was relaxed across the path, with a spring to its proposed place, and the saddles of any highest humps were then converged with no spring. A saddle's order was tested only in the gas's own vibrations. Minima were relaxed in r²SCAN+rVV10 with every atom free and the cell fixed. No way was tried on which the gas comes out in pieces or changes atoms with the sheet, and reactions weren't searched for, so a lower route or minimum may exist.", "lab_check": "This kind missed four of its five marks against measurements, in r²SCAN+rVV10, one of them only for want of two rates. The barriers out of bilayer silica's cage for Ar, Kr and Xe are 1% under, 11% over and 22% over those that we infer from release temperatures on Ru (Zhong et al., Adv. Funct. Mater. 29, 1806583), so their rise from Ar to Xe is 57% too steep. Ten wells on graphene are 19% deeper in all than values scaled from graphite's, and neon's twice as deep. Three wells' heights are within 4%. Of twelve measured limits on rates through perfect sheets, ten are met, and for two we have no rate. We found no measured barrier for a known vacancy, boundary or hole, so those are unchecked.", "known_errors": "The search can miss a lower path or minimum. Eight random cases were searched again, harder and from another seed: seven gave the same within 2 meV, and one a top 16% higher. In cells 1.8 times as large, three cases on graphene and h-BN had tops and wells within 7%. The other functionals are at the main one's lattice constant, so part of their spread is strain. In graphene and h-BN, RPBE gains about 0.8 eV for each Å by which the sheet's bonds lengthen in all, which can be most of a low barrier, and rev-vdW-DF2 a third of that. On the chalcogenides that turns the relaxations' noise into up to 0.01 eV, or all of helium's well. ", "definitions": "Energies count from the free, relaxed gas and the empty sheet, unless they say otherwise. The path runs from above the sheet to below it. A height is that of the gas's centre of mass over the sheet's middle plane, as that lies about the opening. A well is a minimum in which the gas is whole, and none of its atoms lies within 1.2 times their covalent radii's sum of one of the sheet's. A minimum that fails that test counts as bonded, but for a noble gas's. The energy that is simply called the well's is that of the lowest before the path's first hump, or where the faces are alike, of any deeper one after its last, whose mirror image would come first. One within the opening is any between the first and last humps, and can lie outside the sheet. The contacts are the shortest, and the tightest for the atoms' covalent radii, and needn't be whole shells. An element's widening is the mean move, away from the gas and within the sheet's plane, of its atom that is nearest to the gas and any up to 0.3 Å further. A tilt is the angle of the line from its Cl to its H from the upward normal.", "empty_sheet": {"cell": "C60N6", "lattice_constant_A": 2.456, "faces_are_alike": true, "widest_straight_channel_radius_to_the_nuclei_A": 2.84, "buckling_A": 0.0, "cell_moment_muB": 0, "about": "It was relaxed from the lowest form that an earlier search, in our DFT code, had found from starts near the plain cut. One whose atoms have hopped to other sites could be lower.", "largest_move_as_the_opening_relaxed_A": 0.07}, "free_gas": {"bonds_A": ["Cl–H 1.276"], "moment_muB": 0}, "energies": {"top_over_the_free_gas_eV": {"r²SCAN+rVV10": 0.64, "HSE06+D3(BJ)": 0.65, "rev-vdW-DF2": 0.67, "RPBE+D3(0)": 0.88}, "well_over_the_free_gas_eV": {"r²SCAN+rVV10": -0.51, "HSE06+D3(BJ)": -0.48, "rev-vdW-DF2": -0.48, "RPBE+D3(0)": -0.46}, "top_over_the_well_eV": {"r²SCAN+rVV10": 1.15, "HSE06+D3(BJ)": 1.14, "rev-vdW-DF2": 1.15, "RPBE+D3(0)": 1.35}}, "agreement": {"top_over_the_free_gas": "The 4 functionals span 0.24 eV (38% of r²SCAN+rVV10's value), and agree on the sign.", "well_over_the_free_gas": "The 4 functionals span 0.050 eV (10% of r²SCAN+rVV10's value), and agree on the sign.", "note": "At the top the sheet's bonds are 0.18 Å shorter in all than when it is empty. By a fit across our cases, that alone raises RPBE+D3(0)'s value by about 0.1 eV, as the sheet isn't at its own lattice constant, so the spread here isn't that of the fully relaxed methods."}, "the_gas's_vibrations_per_cm": {"about": "Harmonic, with the sheet held still, and negative where imaginary. Those under about 100 are within the noise.", "free": [2961], "at_the_top": [195, 206, 716, 724, 2323], "along_the_path": -126}, "what_zero_point_energy_would_add_to_the_top_eV": 0.075, "rates": {"about": "Passages a second through one opening, from the gas at 1 bar, by harmonic transition-state theory with no tunnelling: the prefactor times exp(−top/kT). The prefactor has the ideal gas's free energy, and its vibrations and zero-point energy, free and at the top, with the sheet held still and soft or imaginary modes taken as at least 50 cm⁻¹. It counts one saddle, however many alike there are, and assumes that the opening is empty, so it's rough, by a factor of ten or more. A method whose rate would exceed that at which the gas arrives at the channel is left out.", "at_25_C": {"the_gas's_entropy_J_per_mol_K": 187, "log10_of_arrivals_per_s": 8.8, "log10_of_the_prefactor_per_s": 3.7, "log10_of_the_rate_per_s": {"r²SCAN+rVV10": -7.1, "HSE06+D3(BJ)": -7.2, "rev-vdW-DF2": -7.6, "RPBE+D3(0)": -11.1}, "spread_in_decades": 4.1}, "at_400_C": {"the_gas's_entropy_J_per_mol_K": 211, "log10_of_arrivals_per_s": 8.6, "log10_of_the_prefactor_per_s": 4.2, "log10_of_the_rate_per_s": {"r²SCAN+rVV10": -0.5, "HSE06+D3(BJ)": -0.6, "rev-vdW-DF2": -0.8, "RPBE+D3(0)": -2.3}, "spread_in_decades": 1.8}}, "well_before_the_top": {"height_A": 2.3, "from_the_axis_A": 0.45, "tilt_degrees": 164, "own_bonds_A": ["Cl–H 1.294"], "closest_contacts_A": ["H to N 2.31", "Cl to N 3.34"], "bader_charge_e": -0.02, "largest_move_of_a_sheet_atom_A": 0.02, "cell_moment_muB": 0}, "top_of_the_path": {"height_A": 0.0, "from_the_axis_A": 0.05, "tilt_degrees": 90, "own_bonds_A": ["Cl–H 1.310"], "closest_contacts_A": ["H to N 1.65"], "bader_charge_e": -0.01, "widening_A": {"N": 0.03}, "largest_move_of_a_sheet_atom_A": 0.03, "cell_moment_muB": 0, "energy_of_deforming_the_sheet_alone_eV": 0.05}, "path": {"about": "In r²SCAN+rVV10 on the quicker settings and the coarser mesh, with the smearing's entropy. Here energies count from the first image, in which the gas is already near the sheet, at about -0.24 eV from the free gas. The images include the saddles that were climbed. The others are only roughly relaxed, on springs, and can lie a few per cent over those. Of two humps that mirror each other only one was climbed.", "images_height_A": [3.75, 3.23, 2.7, 2.2, 1.71, 1.15, 0.57, 0.0, -0.57, -1.15, -1.7, -2.19, -2.71, -3.23, -3.76], "images_eV": [0.0, -0.11, -0.23, -0.26, -0.16, 0.15, 0.6, 0.9, 0.61, 0.15, -0.16, -0.26, -0.22, -0.1, 0.0], "images_tilt_degrees": [170, 169, 167, 158, 139, 121, 103, 90, 77, 59, 41, 22, 15, 13, 12], "saddles": [{"height_A": 0.0, "eV": 0.9}]}, "structures": {"about": "Cartesian positions in Å, from r²SCAN+rVV10, of the guest and then of 24 of the sheet's atoms about its way.", "cell": [[14.737, 0.0, 0.0], [-7.368, 12.762, 0.0], [0.0, 0.0, 14.0]], "empty": ["C -1.17 3.50 0.00", "N 0.00 2.84 0.00", "C 2.45 -2.76 0.00", "N 2.46 -1.42 0.00", "N 2.46 1.42 0.00", "C 3.62 0.74 0.00", "C 1.17 3.50 0.00", "C 2.45 2.76 0.00", "C 3.62 -0.74 0.00", "C -3.67 -3.53 0.00", "C -4.89 -1.41 0.00", "C -4.89 1.41 0.00", "C -3.62 0.74 0.00", "C -1.22 -4.94 0.00", "C -2.45 -2.76 0.00", "C -1.17 -3.50 0.00", "C -3.62 -0.74 0.00", "N -2.46 -1.42 0.00", "N -2.46 1.42 0.00", "C -3.67 3.53 0.00", "C -2.45 2.76 0.00", "C 1.22 -4.94 0.00", "N 0.00 -2.84 0.00", "C 1.17 -3.50 0.00"], "well_before_the_top": ["Cl 0.38 0.22 2.32", "H 0.69 0.40 1.08", "C -1.17 3.50 -0.01", "N 0.00 2.84 -0.01", "C 2.45 -2.76 -0.01", "N 2.46 -1.42 -0.01", "N 2.46 1.42 0.00", "C 3.62 0.74 0.00", "C 1.17 3.51 0.00", "C 2.45 2.76 0.00", "C 3.62 -0.74 0.00", "C -3.67 -3.53 0.00", "C -4.89 -1.41 0.00", "C -4.89 1.41 0.00", "C -3.62 0.74 -0.01", "C -1.22 -4.94 0.00", "C -2.45 -2.76 -0.01", "C -1.17 -3.50 -0.01", "C -3.62 -0.74 -0.01", "N -2.46 -1.42 -0.02", "N -2.46 1.42 -0.02", "C -3.67 3.53 0.00", "C -2.45 2.76 -0.01", "C 1.22 -4.94 0.00", "N 0.00 -2.84 -0.02", "C 1.16 -3.50 -0.01"], "top_of_the_path": ["Cl -0.07 -0.04 0.00", "H 1.06 0.61 0.00", "C -1.17 3.51 0.00", "N 0.00 2.87 0.01", "C 2.46 -2.77 -0.01", "N 2.48 -1.43 -0.01", "N 2.49 1.44 0.00", "C 3.64 0.74 0.00", "C 1.17 3.52 0.00", "C 2.46 2.78 0.00", "C 3.63 -0.75 0.00", "C -3.67 -3.53 0.00", "C -4.89 -1.41 0.00", "C -4.90 1.41 0.00", "C -3.63 0.75 0.00", "C -1.22 -4.95 0.00", "C -2.46 -2.77 0.00", "C -1.17 -3.52 -0.01", "C -3.63 -0.74 0.00", "N -2.48 -1.43 0.00", "N -2.49 1.44 0.00", "C -3.67 3.53 0.00", "C -2.46 2.77 0.00", "C 1.22 -4.95 0.00", "N 0.00 -2.87 -0.01", "C 1.17 -3.52 -0.01"]}, "run_times": ["r²SCAN+rVV10 relaxations of the perfect sheet's unit in VASP, at eight lattice constants (2 atoms): 292 s on 8 vCPUs (AMD EPYC).", "r²SCAN+rVV10 relaxation in VASP, with any trials of other spin states, 5 runs (66 to 68 atoms): 354 to 2,725 s each on 16 vCPUs (AMD EPYC, Intel Xeon).", "r²SCAN+rVV10 relaxation in VASP, with any trials of other spin states (2 atoms): 515 s on 8 vCPUs (AMD EPYC).", "a search for resting places and paths, by the learned potential PET-MAD-S 1.6 (68 atoms): 355 s on 8 vCPUs (AMD EPYC).", "r²SCAN+rVV10 relaxation of one image across its path, in VASP, 15 runs (68 atoms): 335 to 1,623 s each on 16 vCPUs (AMD EPYC, Intel Xeon).", "r²SCAN+rVV10 search for a saddle in VASP, with the guest's vibrations and any trials of other spin states there (68 atoms): 6,481 s on 16 vCPUs (AMD EPYC).", "single points in VASP, with any trials of other spin states, by r²SCAN+rVV10, rev-vdW-DF2, RPBE+D3(0), 3 runs (66 to 68 atoms): 1,938 to 5,900 s each on 16 vCPUs (AMD EPYC, Intel Xeon).", "single points in VASP, with any trials of other spin states, by r²SCAN+rVV10, HSE06+D3(BJ), 3 runs (66 to 68 atoms): 1,543 to 1,978 s each on 32 vCPUs (AMD EPYC, Intel Xeon).", "single points in VASP, with any trials of other spin states, by r²SCAN+rVV10 (66 atoms): 313 s on 16 vCPUs (AMD EPYC).", "the guest's vibrations by finite differences, in r²SCAN+rVV10, in VASP (2 atoms): 434 s on 8 vCPUs (AMD EPYC).", "single points in VASP, with any trials of other spin states, by r²SCAN+rVV10, rev-vdW-DF2, RPBE+D3(0) (2 atoms): 154 s on 8 vCPUs (AMD EPYC).", "single points in VASP, with any trials of other spin states, by r²SCAN+rVV10, HSE06+D3(BJ) (2 atoms): 148 s on 8 vCPUs (AMD EPYC).", "single points in VASP, with any trials of other spin states, by r²SCAN+rVV10 (2 atoms): 54 s on 8 vCPUs (AMD EPYC)."]}